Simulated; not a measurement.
{"formula": "Ho2S3", "space_group": "Pnma", "property": "orbital make-up of the electronic states", "method": {"name": "r²SCAN, with Löwdin's projections of the states", "program": "our DFT code", "known_error": "In our tests on 61 crystals, our DFT code and VASP agreed within 0.05 eV on a centre and 1 point on a share nine times in ten, but another choice of orbitals often changes a share by 10 to 60% of itself, and typically moves a centre by 0.1 eV, or by 0.3 for an early metal's d and 0.7 for a metal's p."}, "notes": ["Our DFT code projects the states on free atoms' orbitals, made orthogonal by Löwdin's method, and our own script averages over energy, so counts and shares are approximate.", "A shell's centre is the mean energy of the middle 80% of its filled states, over all its element's atoms, and its marks are the means around their 10% and 90% points. Its count includes its share of the bonds, so a formally empty shell has one too.", "Energies are from the valence-band top, and states are counted down to −17 eV. A shell may have gaps between its marks, so its centre is a mean and needn't be a level. Weight in a distant band can pull a mark far out, and the centre too.", "The shares of the highest filled and the lowest empty state are means over any states that are degenerate with them. Those within 0.3 eV can differ, since a flatter band nearby can outweigh that state.", "The rest of the states lies in shells that aren't named, such as most elements' outer s, or in no orbital, as between the atoms. Most metals' empty p shells aren't projected on, so their neighbours' counts and shares take in part of that weight.", "The d shell of Ho is wide enough to take in part of the neighbours' states, so its weight in the filled states can be too high.", "The remaining notes are on the crystal's structure and ground state.", "A real form can lie above another if it is made at high pressure or temperature. DFT can also misrank two forms, as r²SCAN puts rutile above anatase, and hcp Co above bcc.", "Ho is calculated as trivalent, with its 4f electrons held in the core, so their moment and levels are left out. Its PAW file is pslibrary's, regenerated with an added f projector that was set by agreement with VASP."], "caution": "The crystal's structure or ground state is in some doubt; see the notes after the results.", "values": {"filled_shells": {"Ho 5d": {"electrons_per_atom": 1.8, "centre_eV": null, "lower_mark_eV": null, "upper_mark_eV": -1.1}, "S 3p": {"electrons_per_atom": 4.7, "centre_eV": -2.4, "lower_mark_eV": -4.2, "upper_mark_eV": -0.8}}, "shares_within_0.3_eV_of_the_valence_band_top_percent": {"S 3p": 89, "Ho 5d": 9, "the rest": 3}, "shares_within_0.3_eV_of_the_conduction_band_bottom_percent": {"Ho 5d": 84, "S 3p": 9, "the rest": 6}, "shares_of_the_highest_filled_state_percent": {"S 3p": 90, "Ho 5d": 7, "the rest": 2}, "shares_of_the_lowest_empty_state_percent": {"Ho 5d": 87, "S 3p": 6, "the rest": 7}}, "structure": {"cell": {"a": 10.563, "b": 3.839, "c": 10.436}, "sites": [["Ho", "4c", 0.0103, 0.25, 0.1867], ["Ho", "4c", 0.1918, 0.25, 0.5039], ["S", "4c", 0.119, 0.25, 0.9443], ["S", "4c", 0.273, 0.25, 0.1949], ["S", "4c", 0.4539, 0.25, 0.873]], "relaxed_in": "r²SCAN", "starting_structure": "a calculated one from the Materials Project"}, "ground_state": {"method": "r²SCAN", "program": "our DFT code", "energy_above_hull_meV_per_atom": 14, "magnetic_order_without_4f_moments": "none"}, "notes_on_the_results": {"notes": ["Part of Ho 5d lies far down, among the s bands, which pull its lower mark down to −12.0 eV, and can pull its centre too, which comes out at −3.80 eV, so neither is given as a value.", "The remaining notes are on the crystal's structure and ground state.", "The crystal lies 14 meV per atom above another structure of this formula, one built by analogy with a form of Tm₂S₃, in space group Ia-3.", "At its size, the gap in r²SCAN is typically 20 to 40% too narrow, by our tests, and can be under half the real one."]}, "run_times": {"this_property": ["Our DFT code, r²SCAN single point with density of states (20 atoms, 72 k-points, 540-point k-mesh for the density of states): 54 s on 16 vCPUs (AMD EPYC)."]}}